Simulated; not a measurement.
{"formula": "Sr18Ni13O42", "space_group": "P1", "property": "band gap and magnetic moments under pressure", "method": {"name": "r²SCAN+U (U = 2.4 eV on Ni), from cells of slightly less and more volume with the shape and atoms relaxed, at 0 K", "program": "dft", "known_error": "In our tests of r²SCAN on nine mostly stiff crystals without moments, the gap's dE/d ln V was on average 1.0 eV from the measured one and its dE/dP 7 meV per GPa, though a soft crystal's error per GPa can be many times that, and those tests say nothing of a magnet's slopes."}, "notes": ["The remaining notes are on the crystal's structure and ground state.", "In our tests on oxides, the gap in r²SCAN with a U missed measured ones by 0.5 eV on average, and was about as often too wide as too narrow.", "r²SCAN+U can choose the wrong magnetic order, or give one to a crystal that really has none.", "With a U, an order of the d orbitals can distort a crystal far more than it really does."], "caution": "Some of these results are doubtful; see the notes after them.", "values": {"gap_slope_with_pressure_meV_per_GPa": null, "gap_slope_with_log_volume_eV": null, "least_direct_gap_slope_with_log_volume_eV": null, "log_moment_slope_with_log_volume": null, "hydrostatic_bulk_modulus_GPa": null}, "structure": {"cell": {"a": 9.461, "b": 9.463, "c": 13.138, "alpha": 68.89, "beta": 68.9, "gamma": 60.01}, "sites": [["Sr", "1a", 0, 0, 0], ["Sr", "1a", 0.0065, 0.7408, 0.8348], ["Sr", "1a", 0.0895, 0.1124, 0.6712], ["Sr", "1a", 0.1493, 0.8656, 0.5018], ["Sr", "1a", 0.2355, 0.228, 0.3287], ["Sr", "1a", 0.275, 0.947, 0.1617], ["Sr", "1a", 0.3066, 0.357, 0.0008], ["Sr", "1a", 0.3842, 0.0819, 0.8355], ["Sr", "1a", 0.4349, 0.4469, 0.6728], ["Sr", "1a", 0.5091, 0.1488, 0.5008], ["Sr", "1a", 0.5175, 0.5923, 0.3271], ["Sr", "1a", 0.5893, 0.2813, 0.1624], ["Sr", "1a", 0.643, 0.6634, 0.0009], ["Sr", "1a", 0.7248, 0.3627, 0.836], ["Sr", "1a", 0.7545, 0.7916, 0.6721], ["Sr", "1a", 0.7929, 0.5068, 0.502], ["Sr", "1a", 0.8712, 0.8739, 0.3285], ["Sr", "1a", 0.9236, 0.6343, 0.1603], ["Ni", "1a", 0.0116, 0.3676, 0.9168], ["Ni", "1a", 0.0797, 0.4373, 0.7109], ["Ni", "1a", 0.1576, 0.5117, 0.4932], ["Ni", "1a", 0.2256, 0.5822, 0.2746], ["Ni", "1a", 0.2939, 0.6522, 0.0661], ["Ni", "1a", 0.3715, 0.7282, 0.8386], ["Ni", "1a", 0.4427, 0.7988, 0.6244], ["Ni", "1a", 0.5106, 0.866, 0.4211], ["Ni", "1a", 0.5783, 0.9353, 0.2158], ["Ni", "1a", 0.728, 0.0854, 0.766], ["Ni", "1a", 0.7985, 0.1551, 0.5568], ["Ni", "1a", 0.8715, 0.2334, 0.3391], ["Ni", "1a", 0.942, 0.2998, 0.1226], ["O", "1a", 0.042, 0.5455, 0.3732], ["O", "1a", 0.0426, 0.2982, 0.2186], ["O", "1a", 0.0652, 0.2401, 0.8177], ["O", "1a", 0.0852, 0.632, 0.6166], ["O", "1a", 0.1116, 0.7683, 0.171], ["O", "1a", 0.1405, 0.1933, 0.0159], ["O", "1a", 0.1582, 0.6909, 0.9763], ["O", "1a", 0.1848, 0.4215, 0.818], ["O", "1a", 0.19, 0.7053, 0.3723], ["O", "1a", 0.2556, 0.4701, 0.1709], ["O", "1a", 0.2572, 0.7692, 0.7156], ["O", "1a", 0.2723, 0.3328, 0.614], ["O", "1a", 0.3299, 0.9924, 0.5186], ["O", "1a", 0.3334, 0.8381, 0.9751], ["O", "1a", 0.3512, 0.396, 0.3699], ["O", "1a", 0.3808, 0.9089, 0.3268], ["O", "1a", 0.41, 0.6148, 0.1703], ["O", "1a", 0.4129, 0.9235, 0.7152], ["O", "1a", 0.4386, 0.1289, 0.1409], ["O", "1a", 0.4678, 0.6851, 0.5188], ["O", "1a", 0.4802, 0.517, 0.9758], ["O", "1a", 0.5356, 0.2335, 0.8456], ["O", "1a", 0.5531, 0.0472, 0.3267], ["O", "1a", 0.5668, 0.6134, 0.7157], ["O", "1a", 0.599, 0.7968, 0.1401], ["O", "1a", 0.6126, 0.1229, 0.6583], ["O", "1a", 0.6369, 0.8237, 0.5185], ["O", "1a", 0.6751, 0.3395, 0.4583], ["O", "1a", 0.692, 0.7367, 0.3265], ["O", "1a", 0.693, 0.8927, 0.8452], ["O", "1a", 0.746, 0.4012, 0.2162], ["O", "1a", 0.7647, 0.2716, 0.6588], ["O", "1a", 0.7716, 0.9567, 0.1401], ["O", "1a", 0.8356, 0.031, 0.4593], ["O", "1a", 0.8374, 0.3139, 0.0156], ["O", "1a", 0.8766, 0.05, 0.8451], ["O", "1a", 0.8836, 0.5407, 0.8181], ["O", "1a", 0.9134, 0.9705, 0.6588], ["O", "1a", 0.9397, 0.1061, 0.2193], ["O", "1a", 0.9577, 0.4969, 0.0157], ["O", "1a", 0.9758, 0.4449, 0.6148], ["O", "1a", 0.9852, 0.1902, 0.4615]], "relaxed_in": "r²SCAN+U (U = 2.4 eV on Ni)", "starting_structure": "a calculated one from the Materials Project"}, "ground_state": {"method": "r²SCAN+U", "program": "dft", "energy_above_hull_meV_per_atom": 22, "band_gap_eV": 1.05, "magnetic_order": "ferrimagnetic", "kind_of_order_is_decided_in_this_method": false}, "notes_on_the_results": {"notes": ["Under pressure the structure rearranges, with atoms moving by up to 0.16 Å, so the numbers that follow may be far off, and don't count as results. With 2% less and more volume (steps of 0.02 in ln V), and the shape and atoms relaxed, in the same magnetic order, the pressure changes by +2.38 and −2.09 GPa, which is a bulk modulus of 112 GPa. Each 1% of volume changes a by 0.36%, b by 0.38% and c by 0.29%, and the angles too. The r²SCAN+U gap changes by −33 meV when squeezed and by +6 meV when stretched. Those make no single slope. The squeezed side alone gives a dE/d ln V of 1.65 eV and the stretched side 0.31, and neither counts as a result. The least direct gap changes by −32 meV when squeezed and by +10 meV when stretched. Those make no single slope. The squeezed side alone gives a dE/d ln V of 1.60 eV and the stretched side 0.50, and neither counts as a result. The integral of the spin density's size, which is 0.12 μB per atom, changes by −0.44% when squeezed and by +0.49% when stretched, so d ln m/d ln V is 0.23. The net moment doesn't change.", "Its elastic constants didn't settle whether the structure is mechanically stable, and these results are for it with its symmetry kept.", "The remaining notes are on the crystal's structure and ground state.", "The crystal's relaxation began in space group R3 with 73 atoms in the primitive cell, and didn't keep that symmetry.", "Started from a learned potential's guess instead, DFT relaxes the crystal into another form, with space group R3 and 12.75 Å³ per atom, which is 3 meV per atom lower.", "The magnetic order is undecided, since the lowest states are too close to rank with confidence."]}, "run_times": {"this_property": ["r²SCAN+U relaxation in a fixed cell, 11 runs (73 atoms, 48 k-points, spin-polarised): from 12 min (4 steps) to 75 min (38 steps) on 16 vCPUs (AMD EPYC), summing to 6.3 h.", "r²SCAN+U single point with band energies, 3 runs (73 atoms, 48 k-points, spin-polarised): from 9.4 min (bands at 71 k-points) to 10 min (bands at 72 k-points) on 16 vCPUs (AMD EPYC), summing to 30 min.", "Together these used 109 vCPU-hours."]}}